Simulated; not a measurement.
{"step": "Ru(acac)3* → Ru(CH3C(O)CC(CH3)O)(acac)2* + H*", "covered_by": "Al*, 24 in the cell, or 14.9 a nm²", "abbreviations": {"acac": "acetylacetonate, C5H7O2"}, "face": "RuAl(100)", "about": "Part of a network of reactions for the thermal atomic layer deposition of RuAl on itself. The slab was cut from the crystal at rev-vdW-DF2's lattice (a = 2.993 Å), and is 8.8 Å thick, with its lowest 57% of atoms held and Al outermost. In rev-vdW-DF2 it had the lowest surface energy of 8 endings of 5 low-index faces that aren't polar, each in its smallest cell, at chemical potentials midway between those of the film's equilibria with its two neighbouring solids. In rev-vdW-DF2's tests of this slab with Cl, CO and an adatom, a finer k-mesh than the energies' moved an energy of adsorption by up to 0.02 eV (0.9%), a wider cell (where the site was the same) by 0.02 eV (0.9%), and more held layers by 0.02 eV (1.2%), where the percentages are of those energies' mean size.", "method": "Plane-wave PAW DFT in our DFT code. rev-vdW-DF2 made the structures and vibrations, from starts that learned potentials proposed, and r²SCAN+rVV10, optB88-vdW and RPBE are single points on those structures. optB88-vdW is close kin to rev-vdW-DF2, so their agreement shows little. RPBE has no dispersion, so it binds large fragments too weakly, to the slab and to each other. A star marks what is adsorbed. Energies are electronic, with no zero-point energy unless they say so. PET-MAD ran with D3 dispersion. The slab is Al72Ru54, with its lowest 72 atoms held, in a cell of 1.61 nm² by 32.5 Å, with a dipole correction. Its k-mesh is 2×2 shifted for structures and 3×3 for energies, which are extrapolated from a Gaussian smearing of 0.2 eV. Each energy had a search for lower electronic states. rev-vdW-DF2's also tested for a magnet, and the other methods have spin only where it found one. In a bond or a structure the slab's atoms are marked (s) and the layer's (l), and z is from the slab's highest atom under the layer alone. Atoms count as bonded within 1.22 times the sum of their covalent radii plus 0.1 Å, and hollows of different stacking aren't told apart. Wavenumbers are with the slab held still, so by the reduced mass the stretch of a bond to one of its atoms is too low, by up to about half where that atom is much the lighter. The layer is held still too, so the stretch of a heavy atom's bond to one of its light atoms can be several times too low. The layer serves as the surface. Its atoms stay near their places in the lowest arrangement found in which all touch the slab, and none of the slab's moves by over about 1.8 Å. Each energy is taken against that layer alone. Whatever the equation names is added to the whole layer. Whether such a layer would form, or last at a process's temperature, isn't tested here. Each reactant and product is at its lowest found, in a cell of its own with the whole layer.", "the_layer_alone_in_rev-vdW-DF2": {"copies_by_their_bonds": {"Al to 4 Al and 1 Ru": 12, "Al to 4 Al": 6, "no bond to the slab": 6}, "contacts_of_bonding_length_between_copies": {"Al–Al": 60}}, "search": "The learned potential PET-MAD began 18 scans and 40 guesses with the bonds half made, and refined the lowest. Another search began from a low pose of Ru(acac)3* that DFT had relaxed. DFT tried only the lowest few paths, and a lower one may exist. Moves between sites are taken to be faster than the step.", "known_errors": ["Against 15 barriers of small molecules on Ru, Rh, Ir and NiAl, derived from measurements (three are those of functionals that match molecular beams, one of them RPBE), the mean absolute error was 0.41 eV (46% of the mean size) in rev-vdW-DF2, 0.50 (55%) in r²SCAN+rVV10, 0.35 (39%) in optB88-vdW and 0.16 (18%) in RPBE. On average rev-vdW-DF2 put the 7 from the gas 0.56 eV (77%) too low, the 5 splittings on the surface 0.29 eV (31%) too low and the 3 recombinations 0.28 eV (22%) too high. In rev-vdW-DF2, 29 differences between them of over 0.2 eV (0.87 on average) were 58% off, and 86% had the right sign. So rev-vdW-DF2 missed our pass mark (0.2 eV and 25%, with differences under 50% off and 85% right in sign). RPBE met it. Trends between faces are barely tested. No measured case had a halogen, a precursor or a large ligand, or was on Mo or a silicide.", "In all 26 whole reactions that were checked against tabulated enthalpies (of metal halides, carbonyls and RuO₄), all four methods put the way from the gaseous precursor to the film too far uphill, by a mean 1.6 to 1.9 eV a molecule (47% to 57% of the mean size). Their spread doesn't show this error, and how it's shared among the steps is unknown.", "That check is of clean faces. Among spectators only two values were checked, water's binding among O on Ru and CO's barrier to burning among O on Rh (with 0.44 of a layer, against the measured 0.5), and the mean absolute error was 0.18 eV (20% of the mean size) in rev-vdW-DF2, 0.33 (37%) in r²SCAN+rVV10, 0.18 (21%) in optB88-vdW and 0.27 (30%) in RPBE. These are too few for a pass.", "A lower arrangement may exist. A fragment that is no step's reactant has seldom had such a start.", "Of 161 random states and tops on covered faces, a search twice as long from another seed found one lower by over 0.1 eV for 29 (18%), by 1.12 eV at most, and only a higher one for 25. It found one for 1 of the 2 that had none.", "In 14 random cases with no spin in the narrower cells, VASP's r²SCAN+rVV10 gave the saddles' heights over their two ends within 0.008 eV of this program's on average (1.0% of their mean size), and 0.04 eV at worst."], "outcome": "The top is a saddle that was converged on DFT's forces, with a negative curvature along its mode. DFT relaxations from its two sides gave the structures before and after it. Those could stop at 0.05 eV/Å, so either may be a shelf and no true minimum.", "top_above_the_reactants_eV": {"covered": {"r²SCAN+rVV10": 1.6, "optB88-vdW": 1.93, "RPBE": 1.52}, "clean": {"r²SCAN+rVV10": 2.32, "optB88-vdW": 2.04, "RPBE": 3.02}}, "top_above_the_free_molecule_eV": {"covered": {"r²SCAN+rVV10": -2.49, "optB88-vdW": -2.34, "RPBE": 0.73, "signs": "differ, but only by RPBE's"}, "clean": {"rev-vdW-DF2": -1.51, "r²SCAN+rVV10": -1.1, "optB88-vdW": -1.81, "RPBE": 2.16}}, "rise_of_the_top_from_the_clean_face_eV": {"r²SCAN+rVV10": -1.38, "optB88-vdW": -0.52, "RPBE": -1.43, "signs": "agree"}, "rates": {"about": "By transition-state theory, at kT/h over the highest in free energy of the top and the two sides, with no tunnelling, diffusion or count of equivalent paths. Where two fragments meet, a constant is per site, and is to be multiplied by both coverages. The adsorbate's atoms vibrate harmonically on a rigid slab, with imaginary modes and those under 50 cm⁻¹ raised to that, which understates the entropy of what is loosely bound. They leave out the layer's own vibrations and the entropy of its arrangements. The products apart have no energy here, so no rise to them is counted.", "°C": [200, 300, 400], "forward": {"rev-vdW-DF2_zero_point_change_to_the_top_eV": -0.18, "rev-vdW-DF2_prefactor_over_the_top_at_300_°C_per_s": "6.1e+13", "log10_rate_constant_per_s": {"rev-vdW-DF2": [-3.3, -0.3, 1.9], "r²SCAN+rVV10": [-1.4, 1.3, 3.2], "optB88-vdW": [-4.9, -1.6, 0.8], "RPBE": [-0.7, 1.9, 3.8], "range": [4.2, 3.5, 3.0], "range_without_RPBE": [3.5, 2.9, 2.4]}}, "from_the_gas": {"about": "Of an ideal gas that is trapped at every collision, and then either leaves or takes this step, on 15 sites a nm².", "collisions_per_site_and_s_at_10_Pa": [4000.0, 3700.0, 3400.0], "log10_chance_per_collision": {"rev-vdW-DF2": [0.0, 0.0, 0.0], "r²SCAN+rVV10": [0.0, 0.0, 0.0], "optB88-vdW": [0.0, 0.0, 0.0], "RPBE": [-14.1, -13.0, -12.1], "range": [14.1, 13.0, 12.1], "range_without_RPBE": [0.0, 0.0, 0.0]}}}, "in_rev-vdW-DF2": {"apart": {"Ru(acac)3*": "Ru to 3 Al; O to 1 Al (×2); C to 1 Al; O to 2 Al"}, "along_the_path": {"before": {"eV_against_the_top_on_the_structures_mesh": -0.7, "parting_C8–H9_Å": 1.1, "bonded": "Ru to 3 Al; C to 1 Al; O to 1 Al (×3)"}, "top": {"eV_against_the_top_on_the_structures_mesh": 0.0, "parting_C8–H9_Å": 1.58, "bonded": "Ru to 3 Al; C to 1 Al; O to 1 Al (×3)"}, "after": {"eV_against_the_top_on_the_structures_mesh": -0.61, "parting_C8–H9_Å": 2.69, "bonded": "Ru to 1 Al; C to 1 Al; H to 1 Al; O to 1 Al (×2)"}}, "at_the_top": {"bonds_to_the_slab_Å": {"Ru1–Al(l)": [2.63, 2.91, 3.14], "C8–Al(l)": [2.08], "O15–Al(l)": [1.82], "O21–Al(l)": [1.86], "O35–Al(l)": [1.95]}, "own_bonds_Å": {"C2–C6": 1.5, "Ru1–O7": 2.06, "C6–O7": 1.27, "C6–C8": 1.44, "Ru1–H9": 1.81, "C8–C10": 1.4, "C10–C11": 1.5, "C10–O15": 1.31, "C16–C20": 1.49, "Ru1–O21": 2.15, "C20–O21": 1.33, "C20–C22": 1.38, "C22–C24": 1.42, "C24–C25": 1.51, "Ru1–O29": 2.15, "C24–O29": 1.26, "C30–C34": 1.49, "Ru1–O35": 2.11, "C34–O35": 1.34, "C34–C36": 1.38, "C36–C38": 1.43, "C38–C39": 1.51, "Ru1–O43": 2.05, "C38–O43": 1.27}, "bader_charge_e": -2.45, "bader_charges_e": {"Ru1": 0.7, "C2": 0.0, "C6": 0.76, "O7": -1.06, "C8": -0.61, "C10": 0.7, "C11": 0.02, "O15": -1.35, "C16": -0.0, "C20": 0.61, "O21": -1.3, "C22": -0.04, "C24": 0.82, "C25": 0.01, "O29": -1.09, "C30": 0.02, "C34": 0.59, "O35": -1.27, "C36": -0.04, "C38": 0.77, "C39": 0.01, "O43": -1.06}, "work_function_eV": {"the_layer_alone": 4.27, "with_it": 2.93}, "wavenumbers_cm-1": "965i 56i 30 37 43 54 62 67 84 91 101 109 111 117 119 135 139 141 144 161 172 183 192 199 202 211 214 218 233 242 262 266 274 278 296 312 340 406 422 432 438 458 471 502 510 527 576 583 585 602 616 620 657 661 678 782 782 808 905 907 925 928 943 985 989 990 992 993 994 999 1002 1004 1009 1010 1013 1042 1159 1177 1189 1231 1239 1244 1298 1334 1335 1337 1338 1341 1344 1347 1361 1384 1392 1400 1403 1407 1411 1412 1420 1423 1425 1426 1429 1446 1449 1457 1494 1547 1568 2888 2896 2919 2923 2930 2935 2951 2973 2976 2992 2997 3004 3022 3032 3035 3040 3043 3058 3094 3096"}}, "notes": ["Ru(acac)3* is bound differently on the clean face (C to 1 Al; O to 1 Al (×3)), so the two faces' values are of unlike states.", "The two faces' tops are bound in unlike ways, so their difference includes a change of path."], "doubts": ["Some of these results are doubtful; see the notes after them."], "notes_on_the_results": {"doubts": ["The layer itself may not last. In rev-vdW-DF2 a structure of it in which a copy rose out of contact with the slab lay 0.27 eV lower, and was set aside."]}, "run_times": ["a search for a fragment's layers with the learned potential PET-MAD (162 atoms): 1,801 s on 16 vCPUs (AMD EPYC).", "anneals by molecular dynamics, and relaxations with a learned potential, and not DFT (150 atoms): 136 s on one shared H100.", "relaxations with a learned potential, and not DFT (150 atoms): 1 s on one shared H100.", "rev-vdW-DF2 relaxation of a slab in our DFT code, 4 runs (150 atoms): 68 to 233 s each on 16 vCPUs (AMD EPYC, Intel Xeon).", "rev-vdW-DF2 single point on a slab in our DFT code, with a search for lower electronic states, 3 runs (150 atoms): 96 to 552 s each on 16 vCPUs (AMD EPYC, Intel Xeon).", "a search for a fragment's poses with the learned potential PET-MAD (193 atoms): 6,372 s on 16 vCPUs (Intel Xeon).", "a search for a step's saddles with the learned potential PET-MAD, 2 runs (193 atoms): 2,172 to 3,647 s each on 16 vCPUs (AMD EPYC).", "rev-vdW-DF2 search for a saddle and its ends in our DFT code, with the learned potential PET-MAD choosing the steps, 2 runs (193 atoms): 2,101 to 4,226 s each on 16 vCPUs (AMD EPYC, Intel Xeon).", "r²SCAN+rVV10 single point on a slab in our DFT code, with a search for lower electronic states, 2 runs (150 to 193 atoms): 295 to 435 s each on 16 vCPUs (AMD EPYC).", "optB88-vdW single point on a slab in our DFT code, with a search for lower electronic states, 2 runs (150 to 193 atoms): 216 to 342 s each on 16 vCPUs (Intel Xeon).", "RPBE single point on a slab in our DFT code, with a search for lower electronic states, 2 runs (150 to 193 atoms): 125 to 357 s each on 16 vCPUs (Intel Xeon).", "a run of our DFT code that needed more memory (193 atoms): 789 s on 16 vCPUs (Intel Xeon).", "rev-vdW-DF2 single point on a slab in our DFT code, with a search for lower electronic states (193 atoms): 290 s on 32 vCPUs (Intel Xeon).", "rev-vdW-DF2 force constants of an adsorbate by finite differences in our DFT code, 8 runs (193 atoms): 1,175 to 4,787 s each on 16 vCPUs (AMD EPYC, Intel Xeon)."]}